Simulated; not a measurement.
{"formula": "BiSnBS4", "space_group": "P2_1", "property": "point defect", "of": {"defect": "Pb on Bi's site"}, "method": {"name": "HSE06 supercell at one k-point, with the atoms held where r²SCAN+rVV10 left them after a search in PBEsol, and corrected for its size", "program": "VASP 6.6.1, with our DFT code for the band gap and the permittivities, and pydefect 0.10.1 for the correction"}, "notes": ["Charges from +1 to −1 were calculated, in a supercell of 56 atoms whose images lie 11.2 Å apart. There, at one mean-value k-point, away from Γ, VASP relaxed ten defect structures with PBEsol, and then, with r²SCAN+rVV10, the best at each charge that the defect held. A relaxation stops, often at its first step in the second functional, once it is predicted to gain under 4 meV more in the first or 8 meV in the second, and that gain is counted. One that runs out of steps may have up to 50 meV left. The size correction (after Kumagai and Oba) uses a static permittivity of 11 to 56 by axis.", "Only the nearest neighbours are listed, so longer bonds may be left out.", "The remaining notes are on the crystal's structure and ground state.", "Without spin–orbit coupling, the gap in r²SCAN+rVV10 of a compound of Pb, Bi or Po can be far wider than the real one, as it is in PbTe and Bi₂Te₃.", "With spin–orbit coupling a gap in r²SCAN+rVV10 is usually too narrow, so it needn't be nearer the real one than the gap without."], "caution": "Some of these results are doubtful; see the notes after them.", "values": {"host_band_gap_eV": 2.05, "stable_charges": [1, -1], "transition_levels": [{"charges": "+1/-1", "above_valence_band_eV": 0.35, "below_conduction_band_eV": 1.7}]}, "structure": {"cell": {"a": 5.979, "b": 6.267, "c": 9.124, "beta": 107.63}, "sites": [["Bi", "2a", 0.1919, 0, 0.355], ["Sn", "2a", 0.2301, 0.0724, 0.9426], ["B", "2a", 0.3468, 0.4963, 0.3032], ["S", "2a", 0.0651, 0.4929, 0.3398], ["S", "2a", 0.0967, 0.4801, 0.9218], ["S", "2a", 0.4931, 0.251, 0.2826], ["S", "2a", 0.5035, 0.7403, 0.2988]], "relaxed_in": "r²SCAN+rVV10", "starting_structure": "a guess, made by putting other elements into another crystal's structure, and relaxing or resizing it with learned potentials"}, "ground_state": {"method": "r²SCAN+rVV10", "program": "our DFT code", "energy_above_hull_meV_per_atom": 0, "magnetic_order": "none"}, "notes_on_the_results": {"notes": ["VASP then ran HSE06 on three of the defect's structures and on the perfect cell, with the atoms held. Those are the states that were stable in r²SCAN or might become so, and the hybrid hasn't tested any other charge. The valence-band top is the perfect cell's highest level, moved by r²SCAN's step from its k-point to the true top, and the gap of 2.1 eV is HSE06's by our DFT code. These values leave out spin–orbit coupling, which narrows the ground state's gap by 0.18 eV.", "As the Fermi level rises through the gap, the defect's charge goes from +1 to −1. (+1/−1) lies 0.35 eV above the valence-band top and 1.70 eV below the conduction-band bottom. It takes more than one electron at once (negative U), and there the charge 0 lies 0.31 eV higher by a hydrogen-like estimate.", "Counting from the valence-band top, the study from r²SCAN+rVV10's energies, in the same gap, has (+1/−1) at 0.20 eV.", "At a charge of −1, it has 5 S at 2.76 to 3.31 Å, where Bi had 5 S at 2.60 to 3.26 Å. At a charge of +1, it has 6 S at 2.76 to 3.11 Å and 2 B at 3.23 to 3.35 Å, where Bi had 3 S at 2.60 to 2.64 Å and 2 B at 3.36 to 3.48 Å, and lies 0.9 Å off the site, and one Sn atom has moved 1.2 Å away from the defect's site, and two S have formed a bond of 2.10 Å.", "At a charge of −1 at least one starting structure didn't settle, or rearranged the whole cell, and is left out. Spin–orbit coupling is left out, and could move a level in the 6p shell of Pb by half an eV or more, though hardly one in its 6s shell."], "on_the_method": {"known_error": "Only two deep acceptors' levels were checked, which were 0.06 and 0.13 eV deeper than measured."}}, "run_times": {"this_property": ["Our DFT code, r²SCAN single point, 2 runs (14 atoms): 10 s (30 k-points) and 26 s (120 k-points) on 4 vCPUs (AMD EPYC).", "Our DFT code, r²SCAN single point with band energies (14 atoms, 30 k-points, bands at 100 k-points): 16 s on 16 vCPUs (AMD EPYC).", "Our DFT code, r²SCAN single point with band energies, 2 runs (14 atoms, 30 k-points): 22 s (bands at 35 k-points) and 26 s (bands at 40 k-points) on 4 vCPUs (AMD EPYC).", "Our DFT code, HSE06 single point with band energies (14 atoms, 30 k-points, bands at 5 k-points): 88 s on 16 vCPUs (AMD EPYC).", "Our DFT code, r²SCAN single point with band energies (14 atoms, 60 k-points, bands at 4 k-points): 20 s on 4 vCPUs (AMD EPYC).", "Our DFT code, r²SCAN DFPT Γ-point phonons, permittivity and Born charges with their ground state (14 atoms, 60 k-points, further k-points of its own for the field's response): 61 s on 16 vCPUs (AMD EPYC).", "Our DFT code, r²SCAN DFPT Γ-point phonons with their ground state (14 atoms, 200 k-points): 87 s on 16 vCPUs (AMD EPYC).", "pydefect, finite-size charge corrections, 11 runs: 2 s each on 4 vCPUs (AMD EPYC), summing to 22 s.", "Its runs, timed or not, include those on the perfect crystal, and the semilocal search for the defect's structures."]}}